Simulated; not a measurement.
{"formula": "Ca3SnF2", "space_group": "Cmcm", "property": "spin–orbit splittings at the band edges", "method": {"name": "r²SCAN with spin–orbit coupling", "program": "dft", "known_error": "In our tests on 11 semiconductors with no atom heavier than tellurium, r²SCAN's split-off energies were typically 5% under the measured ones (in Carrier and Wei, arXiv:cond-mat/0403409), while its gaps are usually too narrow, and its spin splittings have had only one test against measurement (Sakano et al., arXiv:1205.3005)."}, "notes": ["The bands, and so the gap, were made self-consistent with spin–orbit coupling, with no atom moved.", "The crystal has an inversion, which with time reversal keeps every level twofold, so no band's spins are split.", "The remaining notes are on the crystal's structure and ground state.", "The gap in r²SCAN is typically 20 to 30% too narrow, by our tests."], "values": {"r²SCAN_gap_without_the_coupling_eV": 1.27, "r²SCAN_gap_with_the_coupling_eV": 1.21, "valence_top_at": "Γ", "conduction_bottom_at": "Γ", "valence_split_off_energy_eV": 0.3, "valence_spin_splitting_meV": 0, "valence_spin_splitting_coefficient_α_eV_Å": 0, "conduction_spin_splitting_meV": 0, "conduction_spin_splitting_coefficient_α_eV_Å": 0}, "structure": {"cell": {"a": 8.976, "b": 11.615, "c": 5.262}, "sites": [["Ca", "4c", 0, 0.1114, 0.25], ["Ca", "8g", 0.2013, 0.3865, 0.25], ["Sn", "4c", 0, 0.6959, 0.25], ["F", "8e", 0.1529, 0, 0]], "relaxed_in": "r²SCAN", "starting_structure": "a calculated one from the Alexandria database"}, "ground_state": {"method": "r²SCAN", "program": "dft", "energy_above_hull_meV_per_atom": 8, "magnetic_order": "none"}, "notes_on_the_results": {"notes": ["Without the coupling, the valence edge at Γ has three levels within 285 meV. With it, the second pair of levels there lies 153 meV lower than the first, and the third 444 meV lower. That fits one threefold level which the crystal field has split, with a split-off energy of 295 meV, though the levels' orbitals weren't examined.", "Without the coupling, the conduction edge isn't a threefold level that lies clear of the other bands, so it gets no split-off energy."]}, "run_times": {"this_property": ["r²SCAN+SOC single point with band energies (12 atoms, 45 k-points, with a search for the band edges over many further k-points): 10 s on 16 vCPUs (AMD EPYC)."]}}